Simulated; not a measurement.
{"material": "amorphous SiO₂/largely crystalline HfO₂ with an oxide layer of 75% Al and 25% Sr", "family": "dipole layers between amorphous silica and largely crystalline hafnia", "design": {"dopant": "Al", "codopant": "Sr", "share": 25}, "added_cations_1e14_per_cm2": {"Al": 5.44, "Sr": 1.81}, "method": "Learned potentials made this structure. NEP89 quenched the two films, and PET-MAD relaxed them, and then, with every mass set to 25 u, melted the middle of the stack at 5000 K, held it at 3200 K for 4.5 ps, cooled it to 1400 K in 9 ps and then to 100 K, and relaxed it. r²SCAN at 500 eV (PAW, Γ point, dipole correction) then relaxed it for up to 12 steps, towards 0.12 eV/Å. Atoms tagged 0 stayed where the potentials put them, and those tagged 2 moved as one body. The undoped stacks' and crystalline oxides' values were calculated beforehand in the DFT code, with the same PAW files. A threshold shift is the vacuum step of a blank, which is the same stack with a layer of HfO₂, less this stack's.", "check_against_measurements": "This method missed its check: for six elements, differences between mean shifts were 0.32 V off, where 0.25 was allowed and predicting no change gives 0.44. That supports a large change's direction, and not its size. The other quantities are unchecked. Measured with Al alone, in other stacks: +40 mV for each 10¹⁴/cm² (Suarez-Segovia et al., IEEE Electron Device Letters), and +0.12 V for 0.56 nm of its oxide (Zheng et al., IEEE Transactions on Electron Devices, 2022). Measured with Sr alone, in other stacks: the most negative of five caps of unknown dose (Kirsch et al., Applied Physics Letters, 2008), whose shifts were 0.25 to 0.6 V in size (Sivasubramani et al., VLSI Symposium 2007).", "limits": "There is no silicon channel, gate metal or fixed charge, and the layer was put at the interface by hand. The potentials have no explicit long-range electrostatics. PET-MAD's energies favour large dipoles more than r²SCAN's do, so it probably exaggerates differences between layers. The slab's free faces can set its gap. The melt's height is fixed by an assumed volume for each oxide, which the added thickness mostly repeats.", "note": "This is one small glass. Its step scatters from glass to glass by 0.6 to 1.2 V, depending on the layer, so only the mean of many is a prediction. A state's shares are as the DFT code divides it among the atoms, and another division would give other shares.", "zero_of_the_shifts": "The blank only adds HfO₂ to HfO₂, which should shift nothing, yet its vacuum step lies 0.26 ± 0.05 V from that of the stack with no layer, for an unknown cause. So the zero of these shifts is unsure by about that much, and those from the blank were mostly more negative than the measured ones. This layer's mean shift is negative from the blank and positive from the stack with no layer, so the calculation doesn't show which way it moves a threshold.", "threshold_shift_of_all_cells_V": {"mean": -0.218, "standard_error": 0.081, "cells": 128, "mean_from_the_stack_with_no_layer": 0.046}, "r2SCAN": {"vacuum_step_hafnia_less_silica_eV": -1.212, "slab_gap_eV": 3.073, "highest_filled_state_shares": {"O": 0.93, "Si": 0.07, "Hf": 0.0, "Al": 0.0, "Sr": 0.0}, "lowest_empty_state_shares": {"O": 0.42, "Si": 0.01, "Hf": 0.56, "Al": 0.01, "Sr": 0.0}, "threshold_shift_V": -0.153, "largest_force_left_eV_per_angstrom": 0.292, "dopants": {"Al": {"effective_coordination_number": 3.8, "oxygen_bond_angstrom": 1.761, "share_of_its_oxygens_on_Si": 0.56, "share_of_its_oxygens_on_Hf": 0.33}, "Sr": {"effective_coordination_number": 4.67, "oxygen_bond_angstrom": 2.558, "share_of_its_oxygens_on_Si": 0.8, "share_of_its_oxygens_on_Hf": 0.2}}, "Si_O_Si_bridges": 40, "oxygens_on_one_Si": 16, "O_O_bonds": 0}, "structure_from_the_learned_potentials": {"cell_angstrom": [10.5, 10.5, 29.0], "elements": "O O O O O Si Si O Si Si Si Si O O O O O O Si O O O Si O Si Si O Si Si O O O O O O Si O O O O Si O O O O Si Si Si O O O Si Si Si O O O O O O O Si O O O Si O O Si Si O O Hf O O O Hf Hf O O O O Hf O O Hf O O Hf O Hf O O O Hf O O O O O Hf Hf O O O O O O O Hf O O O O O O O Hf Hf Hf Hf O O O O O Hf O O Hf Hf O O Hf Hf O O Hf Hf O Hf Hf O O Al O Al Al O O O O O O Al O Sr O O Sr O Al Al", "tags": "0001110111010010110000111011001110100011000101001010110000100111100011111221121121211121112222111222211222222112111211222111222222121121121112211111111111111111111", "positions_angstrom": [[0.65, 7.372, 8.858], [7.923, 1.244, 9.087], [8.606, 9.774, 6.074], [2.437, 3.189, 12.986], [3.246, 9.966, 10.861], [7.827, 6.838, 10.23], [7.054, 9.508, 6.517], [6.624, 7.264, 11.186], [7.842, 2.913, 9.466], [2.879, 6.753, 13.041], [3.577, 5.791, 7.449], [1.093, 0.584, 15.92], [9.646, 9.429, 8.382], [1.666, 3.479, 5.522], [8.919, 8.07, 10.387], [0.365, 2.667, 7.62], [7.692, 3.424, 13.459], [9.925, 4.482, 12.589], [6.63, 6.561, 7.252], [2.725, 1.775, 7.144], [2.504, 6.864, 6.85], [7.392, 6.573, 8.697], [3.781, 3.183, 12.127], [9.563, 4.101, 15.189], [6.123, 3.417, 13.924], [6.426, 0.661, 8.824], [5.624, 0.266, 10.133], [9.847, 4.466, 10.975], [10.016, 9.482, 6.814], [9.395, 3.806, 5.749], [9.256, 3.025, 10.412], [8.727, 5.553, 10.589], [5.586, 9.94, 12.509], [0.58, 0.2, 6.63], [5.718, 1.939, 14.404], [1.262, 1.297, 7.633], [8.175, 3.65, 8.062], [7.003, 2.709, 5.823], [6.533, 3.141, 10.249], [2.417, 6.264, 11.538], [0.353, 3.848, 6.473], [1.536, 0.612, 9.062], [5.041, 6.431, 7.541], [4.189, 1.606, 11.94], [3.737, 4.37, 6.703], [1.178, 8.141, 15.275], [5.783, 1.675, 6.132], [3.136, 2.977, 6.138], [5.105, 3.87, 12.752], [4.432, 2.27, 5.405], [1.217, 0.985, 11.733], [7.929, 3.869, 6.476], [2.38, 5.105, 10.386], [1.746, 0.013, 10.568], [6.676, 9.743, 8.089], [6.801, 7.912, 6.347], [5.627, 1.62, 7.767], [6.175, 0.134, 5.69], [1.662, 7.604, 13.824], [0.434, 5.36, 7.09], [0.163, 8.031, 6.397], [10.229, 8.49, 9.556], [0.596, 9.338, 10.633], [3.385, 3.886, 10.731], [1.92, 1.353, 14.813], [0.928, 6.899, 7.303], [2.892, 5.455, 8.88], [7.207, 5.324, 6.365], [4.622, 0.204, 11.356], [9.323, 3.482, 13.762], [0.801, 4.671, 10.305], [10.422, 7.335, 15.952], [10.101, 2.455, 18.155], [1.52, 10.488, 21.582], [10.264, 8.093, 23.592], [6.863, 6.32, 20.008], [6.866, 7.643, 18.443], [3.267, 1.404, 22.066], [0.638, 9.682, 15.246], [3.343, 9.005, 18.682], [6.769, 0.035, 23.537], [10.321, 1.269, 16.585], [10.265, 6.653, 22.069], [6.049, 8.944, 16.918], [4.14, 7.731, 12.821], [8.454, 4.937, 19.524], [5.016, 7.768, 21.778], [8.38, 6.293, 17.865], [1.85, 10.097, 19.478], [3.348, 4.976, 16.824], [5.017, 9.241, 23.167], [8.528, 5.239, 21.583], [3.266, 0.035, 23.538], [8.513, 7.765, 21.781], [3.294, 2.53, 18.231], [1.303, 6.255, 17.999], [5.89, 4.534, 15.108], [6.763, 8.094, 23.595], [5.016, 2.519, 21.775], [6.768, 5.284, 23.538], [5.017, 3.99, 23.166], [1.477, 4.915, 19.514], [0.169, 9.108, 19.024], [10.269, 5.284, 23.542], [3.267, 5.286, 23.54], [3.267, 8.095, 23.593], [8.528, 10.488, 21.583], [1.519, 5.238, 21.583], [10.269, 0.033, 23.54], [10.154, 7.433, 18.025], [7.879, 0.802, 17.667], [8.517, 2.516, 21.78], [5.195, 6.542, 18.233], [8.528, 8.846, 17.591], [4.87, 1.107, 17.628], [1.516, 7.766, 21.782], [10.203, 1.109, 19.681], [3.252, 6.801, 17.595], [3.265, 6.655, 22.067], [6.764, 6.655, 22.069], [1.517, 9.24, 23.168], [5.058, 3.541, 18.05], [6.735, 3.842, 19.839], [10.196, 3.894, 19.716], [5.021, 10.492, 21.582], [10.269, 2.843, 23.59], [8.517, 9.239, 23.168], [6.765, 2.845, 23.591], [1.52, 2.516, 21.778], [1.519, 3.989, 23.167], [8.448, 10.298, 19.449], [3.269, 2.844, 23.592], [7.027, 8.997, 19.778], [5.008, 5.004, 19.546], [6.766, 1.406, 22.067], [10.115, 6.44, 19.887], [4.615, 9.798, 15.054], [8.52, 3.99, 23.167], [4.005, 9.984, 17.009], [7.025, 1.211, 19.958], [6.647, 2.349, 18.395], [10.268, 1.403, 22.066], [5.018, 5.24, 21.581], [3.19, 6.312, 19.793], [5.857, 0.263, 14.168], [6.626, 7.679, 14.048], [4.29, 5.302, 15.35], [7.626, 9.98, 16.535], [2.174, 0.489, 17.277], [3.244, 3.837, 19.749], [4.574, 6.979, 15.871], [1.429, 3.278, 17.997], [7.361, 10.244, 14.879], [10.041, 2.056, 13.401], [5.516, 8.243, 15.241], [3.264, 5.531, 13.987], [9.199, 0.772, 11.458], [8.347, 3.43, 17.958], [2.96, 1.24, 19.762], [8.255, 5.978, 15.237], [2.401, 8.272, 16.376], [1.337, 1.92, 13.263], [5.809, 7.977, 12.515]]}, "structure_after_r2SCAN": {"cell_angstrom": [10.5, 10.5, 29.0], "elements": "O O O O O Si Si O Si Si Si Si O O O O O O Si O O O Si O Si Si O Si Si O O O O O O Si O O O O Si O O O O Si Si Si O O O Si Si Si O O O O O O O Si O O O Si O O Si Si O O Hf O O O Hf Hf O O O O Hf O O Hf O O Hf O Hf O O O Hf O O O O O Hf Hf O O O O O O O Hf O O O O O O O Hf Hf Hf Hf O O O O O Hf O O Hf Hf O O Hf Hf O O Hf Hf O Hf Hf O O Al O Al Al O O O O O O Al O Sr O O Sr O Al Al", "tags": "0001110111010010110000111011001110100011000101001010110000100111100011111221121121211121112222111222211222222112111211222111222222121121121112211111111111111111111", "positions_angstrom": [[0.65, 7.372, 8.858], [7.923, 1.244, 9.087], [8.606, 9.774, 6.074], [2.396, 3.049, 12.953], [3.207, 9.829, 10.758], [7.799, 6.812, 10.228], [7.054, 9.508, 6.517], [6.557, 7.218, 11.144], [7.84, 2.905, 9.459], [2.836, 6.545, 13.056], [3.577, 5.791, 7.449], [0.966, 0.294, 15.778], [9.646, 9.429, 8.382], [1.666, 3.479, 5.522], [8.884, 8.044, 10.376], [0.365, 2.667, 7.62], [7.585, 3.119, 13.433], [9.766, 4.388, 12.651], [6.63, 6.561, 7.252], [2.725, 1.775, 7.144], [2.504, 6.864, 6.85], [7.392, 6.573, 8.697], [3.711, 3.051, 12.054], [9.38, 3.89, 15.216], [6.003, 3.199, 13.858], [6.426, 0.661, 8.824], [5.643, 0.211, 10.13], [9.796, 4.439, 11.032], [10.016, 9.482, 6.814], [9.395, 3.806, 5.749], [9.244, 3.014, 10.41], [8.683, 5.538, 10.648], [5.43, 9.775, 12.459], [0.58, 0.2, 6.63], [5.455, 1.763, 14.327], [1.262, 1.297, 7.633], [8.175, 3.65, 8.062], [7.003, 2.709, 5.823], [6.518, 3.106, 10.221], [2.589, 6.221, 11.477], [0.353, 3.848, 6.473], [1.536, 0.612, 9.062], [5.041, 6.431, 7.541], [4.09, 1.478, 11.831], [3.737, 4.37, 6.703], [1.026, 7.869, 15.158], [5.783, 1.675, 6.132], [3.136, 2.977, 6.138], [5.066, 3.71, 12.639], [4.432, 2.27, 5.405], [1.196, 0.903, 11.71], [7.929, 3.869, 6.476], [2.371, 5.05, 10.362], [1.718, -0.046, 10.537], [6.676, 9.743, 8.089], [6.801, 7.912, 6.347], [5.627, 1.62, 7.767], [6.175, 0.134, 5.69], [1.547, 7.34, 13.712], [0.434, 5.36, 7.09], [0.163, 8.031, 6.397], [10.195, 8.463, 9.545], [0.559, 9.297, 10.622], [3.285, 3.757, 10.666], [1.828, 1.152, 14.76], [0.928, 6.899, 7.303], [2.892, 5.455, 8.88], [7.207, 5.324, 6.365], [4.56, 0.084, 11.278], [9.205, 3.294, 13.779], [0.764, 4.72, 10.41], [10.27, 7.055, 15.794], [9.911, 2.07, 17.987], [1.338, 10.043, 21.421], [10.082, 7.648, 23.432], [6.682, 5.889, 19.83], [6.662, 7.22, 18.242], [3.085, 0.959, 21.905], [0.552, 9.417, 15.026], [3.022, 8.619, 18.599], [6.586, -0.41, 23.376], [10.148, 0.942, 16.387], [10.083, 6.208, 21.908], [5.785, 8.615, 16.808], [4.142, 7.551, 13.109], [8.247, 4.501, 19.366], [4.834, 7.322, 21.618], [8.196, 5.862, 17.709], [1.534, 9.792, 19.312], [3.173, 4.607, 16.77], [4.834, 8.796, 23.006], [8.345, 4.794, 21.422], [3.084, -0.41, 23.378], [8.331, 7.32, 21.62], [3.108, 2.162, 18.079], [1.083, 5.861, 17.836], [5.768, 4.319, 15.032], [6.58, 7.648, 23.434], [4.834, 2.074, 21.614], [6.586, 4.839, 23.377], [4.835, 3.545, 23.005], [1.267, 4.499, 19.349], [-0.169, 8.697, 18.922], [10.087, 4.839, 23.382], [3.085, 4.84, 23.379], [3.085, 7.65, 23.432], [8.346, 10.042, 21.422], [1.337, 4.792, 21.422], [10.087, -0.412, 23.379], [9.93, 7.023, 17.878], [7.718, 0.356, 17.557], [8.335, 2.071, 21.619], [4.963, 6.178, 18.149], [8.291, 8.361, 17.295], [4.687, 0.715, 17.564], [1.334, 7.321, 21.621], [10.112, 0.68, 19.487], [3.014, 6.462, 17.528], [3.083, 6.21, 21.907], [6.582, 6.21, 21.908], [1.335, 8.795, 23.007], [4.896, 3.142, 17.894], [6.536, 3.4, 19.717], [10.0, 3.466, 19.566], [4.839, 10.047, 21.421], [10.086, 2.398, 23.429], [8.335, 8.794, 23.007], [6.583, 2.4, 23.431], [1.337, 2.071, 21.618], [1.337, 3.544, 23.006], [8.302, 9.849, 19.295], [3.087, 2.399, 23.431], [6.927, 8.525, 19.603], [4.823, 4.585, 19.383], [6.584, 0.961, 21.906], [9.932, 6.0, 19.728], [4.363, 9.576, 14.978], [8.338, 3.544, 23.006], [3.852, 9.579, 16.98], [6.871, 0.768, 19.824], [6.463, 1.908, 18.279], [10.086, 0.958, 21.905], [4.836, 4.795, 21.42], [2.968, 5.897, 19.652], [5.619, 0.079, 14.161], [6.511, 7.554, 14.03], [4.131, 4.975, 15.328], [7.363, 9.579, 16.388], [1.978, 0.132, 17.153], [3.057, 3.436, 19.602], [4.352, 6.661, 15.832], [1.236, 2.897, 17.845], [7.146, 10.123, 14.802], [10.001, 1.935, 13.357], [5.067, 7.904, 14.939], [3.162, 5.27, 13.929], [9.143, 0.71, 11.428], [8.14, 3.004, 17.826], [2.754, 0.846, 19.616], [8.111, 5.842, 15.059], [2.215, 7.955, 16.28], [1.29, 1.797, 13.244], [5.758, 7.894, 12.479]]}, "run_times": ["melt and quench of 2 cells with the learned potential PET-MAD, 64 runs (163 atoms): 3,071 to 5,896 s each on 4 vCPUs (AMD EPYC, Intel Xeon).", "r²SCAN relaxation, 128 runs (163 atoms): 116 to 960 s each on 16 vCPUs (AMD EPYC, Intel Xeon).", "HSE06 single point, 4 runs (163 atoms): 497 to 855 s each on 16 vCPUs (AMD EPYC, Intel Xeon)."]}